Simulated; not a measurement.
{"formula": "C26H22MnN12", "space_group": "P-1", "property": "magnetic ordering temperature, exchange couplings and magnons", "method": {"name": "r²SCAN+rVV10 fit to collinear orders' energies, with a classical Monte Carlo", "program": "The DFT code and UppASD 6.0.2", "known_error": "On insulators in our tests, it came within a quarter of the measured ordering temperature for 8 of 17, and was mostly too high."}, "notes": ["These values belong to the calculated collinear order, which may well not be the real one, and another order would have others.", "The couplings are from the energies of collinear orders, with the relaxed crystal held. 12 runs were made, in cells of up to 122 atoms. The k-meshes have 12 points.", "The model leaves out anisotropy, which can hold a collinear order against a small gain.", "The Curie–Weiss temperature is much rougher than an ordering temperature, and can have the wrong sign where couplings compete.", "A coupling's neighbours are the number of such pairs that an atom of its first site has, on average.", "With the same couplings, quantum spins S would have mean-field and Curie–Weiss temperatures (S + 1)/S times as large as these classical ones.", "For Cr, Mn, Fe and Ni, r²SCAN's couplings are about 1.2 to 2.2 times too strong (judging by Alaei et al., arXiv:2504.15764). Classical spins order too low, which partly hides that in the temperature.", "The remaining notes are on the crystal's structure and ground state.", "r²SCAN makes azides too stable beside N₂. So an azide can seem stable though the real one would release energy by giving off N₂.", "Without a U, the gap in r²SCAN+rVV10 of a compound with moments on an open d shell can be several times too narrow.", "r²SCAN+rVV10 can choose the wrong magnetic order, or give one to a crystal that really has none."], "caution": "Some of these results are doubtful; see the notes after them.", "structure": {"cell": {"a": 8.062, "b": 8.506, "c": 10.467, "alpha": 65.87, "beta": 84.05, "gamma": 70.5}, "sites": [["Mn", "1a", 0, 0, 0], ["C", "2i", 0.1121, 0.2085, 0.6149], ["C", "2i", 0.129, 0.0243, 0.6808], ["C", "2i", 0.1259, 0.7571, 0.8205], ["C", "2i", 0.1649, 0.2721, 0.4777], ["C", "2i", 0.1949, 0.9107, 0.6074], ["C", "2i", 0.2308, 0.1571, 0.406], ["C", "2i", 0.2469, 0.9738, 0.47], ["C", "2i", 0.2458, 0.5745, 0.6775], ["C", "2i", 0.2964, 0.6178, 0.1527], ["C", "2i", 0.3605, 0.8475, 0.1765], ["C", "2i", 0.4259, 0.45, 0.7408], ["C", "2i", 0.4576, 0.4931, 0.2137], ["C", "2i", 0.4781, 0.2687, 0.7579], ["N", "2i", 0.0884, 0.9229, 0.8149], ["N", "2i", 0.1173, 0.2168, 0.921], ["N", "2i", 0.1782, 0.2753, 0.9832], ["N", "2i", 0.1897, 0.7414, 0.6997], ["N", "2i", 0.2383, 0.3345, 0.0429], ["N", "2i", 0.248, 0.7933, 0.1317], ["H", "2i", 0.0621, 0.2955, 0.6716], ["H", "2i", 0.1131, 0.64, 0.91], ["H", "2i", 0.1553, 0.4144, 0.4239], ["H", "2i", 0.1498, 0.5029, 0.7227], ["H", "2i", 0.2026, 0.5753, 0.1188], ["H", "2i", 0.2411, 0.6103, 0.5647], ["H", "2i", 0.2668, 0.2128, 0.2978], ["H", "2i", 0.2966, 0.885, 0.4147], ["H", "2i", 0.3195, 0.9901, 0.1587], ["H", "2i", 0.3918, 0.2167, 0.7254], ["H", "2i", 0.4905, 0.3546, 0.2225]], "relaxed_in": "r²SCAN+rVV10", "starting_structure": "a measured one from the Crystallography Open Database"}, "values": {"curie_temperature_K": null, "mean_field_temperature_K": null, "curie_weiss_temperature_K": -0.58, "model_keeps_the_order": false, "magnon_bandwidth_meV": null, "mean_spins_with_what_they_induce_μB": {"Mn": 5.0}, "chief_couplings": [{"pair": "Mn–Mn", "distance_Å": 8.06, "neighbours": 2, "J_meV": -0.01}, {"pair": "Mn–Mn", "distance_Å": 8.51, "neighbours": 2, "J_meV": -0.07}]}, "ground_state": {"method": "r²SCAN+rVV10", "program": "dft", "energy_above_hull_meV_per_atom": 232, "magnetic_order": "ferromagnetic", "kind_of_order_is_decided_in_this_method": false}, "notes_on_the_results": {"notes": ["They are fitted to E = −Σ J e·e over pairs of unit vectors, so a positive J favours parallel spins. There are 3 couplings, out to 10.4 Å, which take in those of longer bonds. Of the couplings, 1 is too small to tell from none, and taken as none. The fit misses the energies by 0.00 meV per spin, where those energies span 0.15 meV per spin. One of the orders lies 0.15 meV per spin below the calculated order.", "All of one atom's couplings add up to: Mn −0.15 meV.", "Cooled in UppASD, the model ends in a spiral or canted state, 0.15 meV per spin below this order. In that state the Mn–Mn pairs at 8.06 Å that are parallel in this order have a mean cosine of −1.00, and the Mn–Mn pairs at 8.51 Å that are parallel in this order have a mean cosine of −1.00.", "In a classical Monte Carlo (UppASD) the cooled state orders at 0.16 K, against 0.58 K in mean field. Since that state isn't the collinear order that was calculated, neither of its temperatures is given as a value. In one direction its order has next to no stiffness, since its layers or chains are hardly coupled or since couplings cancel, and a lone layer or chain of such spins never quite orders. So the Monte Carlo's figure is only an estimate: the temperature at which the order spreads across the finite sample that was simulated, or across one of its layers. Whether and where the real crystal orders would depend on its anisotropy and on quantum fluctuations, which are left out.", "The remaining notes are on the crystal's structure and ground state.", "Its volume ends 5% smaller than in the measured structure from which it began. The calculation leaves out thermal and zero-point expansion.", "The magnetic order is undecided, since the lowest states are too close to rank with confidence. The spins lie 8.1 Å or more apart and hardly couple, so they would be paramagnetic at all but the lowest temperatures."]}, "run_times": {"this_property": ["r²SCAN+rVV10 single point, 12 runs (122 atoms, 12 k-points, spin-polarised): 21 to 48 s each on 16 vCPUs (AMD EPYC), summing to 6.4 min.", "UppASD, classical Heisenberg Monte Carlo temperature scan with the model's ground state (1 spin and 2 couplings per cell, supercells of some thousands of spins): 48 s on 16 vCPUs (AMD EPYC).", "Together these used 1.9 vCPU-hours."]}}